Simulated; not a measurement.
{"formula": "NiFeTe2", "space_group": "P-4m2", "property": "relaxed structure and formation energy", "method": {"name": "r²SCAN+rVV10", "program": "dft", "known_error": "On layered crystals in our tests, it missed measured formation enthalpies by 0.08 eV per atom and volumes by 1.9% on average. Its competing phases and elements may have used any of our builds. Put on one zero, their energies agreed within 0.13 meV per atom in nine of ten, but about one magnetic run in fifty ended in another state."}, "notes": ["A learned potential took the relaxation's first steps, and DFT finished it. No distortion of lower symmetry was looked for, except any that an order of spins or orbitals brings, so the crystal may be unstable against one.", "The values with spin–orbit coupling rest on a further run, with no atom moved and the spins started along c. All the others leave it out.", "The hull is built from a list of measured and predicted phases of these elements, in the same method. Most of those were relaxed by a learned potential and then loosely by DFT, which in a few left the potential's cell as it was.", "In our tests the cohesive energies of 22 transition metals missed by 0.4 eV per atom on average, and a compound carries its elements' errors in proportion.", "The states at the Fermi level are averaged over about 0.1 eV.", "The formation energy is relative to ferromagnetic fcc Ni, ferromagnetic bcc Fe and trigonal Te.", "Our list of phases has no other structure of this formula, so none was compared.", "r²SCAN+rVV10 can give a metal moments that are too large, or that the real one lacks, and can choose the wrong order."], "values": {"formation_energy_eV_per_atom": -0.128, "energy_above_hull_meV_per_atom": 58, "cohesive_energy_eV_per_atom": 3.84, "band_gap_eV": 0.0, "states_at_fermi_level_per_eV_per_atom": 0.82, "unenhanced_sommerfeld_coefficient_mJ_per_K2_per_mol_of_atoms": 1.92, "density_g_per_cm3": 6.81, "volume_Å3_per_atom": 22.53, "magnetic_order": "antiferromagnetic", "kind_of_order_is_decided_in_this_method": true, "net_moment_μB_per_formula_unit": 0.0, "formation_energy_with_spin_orbit_eV_per_atom": -0.121, "band_gap_with_spin_orbit_eV": 0.0, "states_at_fermi_level_with_spin_orbit_per_eV_per_atom": 0.82, "dimensions_of_bonding": 2, "is_polar": false, "nearest_neighbours_Å": {"Fe–Te": 2.55, "Ni–Te": 2.55}, "neighbours": {"Ni": "4 Te at 2.55 Å and 4 Fe at 2.69 Å [NiTe₄ tetrahedron, angles 96 to 117°]", "Fe": "4 Te at 2.55 Å and 4 Ni at 2.69 Å [FeTe₄ tetrahedron, angles 96 to 117°]", "Te": "2 Ni at 2.55 Å and 2 Fe at 2.55 Å"}, "shortest_distances_of_other_pairs_Å": {"Ni–Ni": 3.8, "Fe–Fe": 3.8}, "lowest_mixture_of_other_formulas": [{"formula": "NiTe2", "space_group": "P-3m1", "share_of_atoms": 0.706, "formation_energy_eV_per_atom": -0.245, "structure_is_from": "the Materials Project"}, {"formula": "Fe15Ni", "space_group": "Pm-3m", "share_of_atoms": 0.235, "formation_energy_eV_per_atom": -0.03, "structure_is_by_analogy": true}, {"formula": "FeTe", "space_group": "Cmme", "share_of_atoms": 0.059, "formation_energy_eV_per_atom": -0.103, "structure_is_from": "the Materials Project"}], "energy_above_that_mixture_meV_per_atom": 58}, "structure": {"cell": {"a": 3.8, "c": 6.243}, "sites": [["Ni", "1a", 0, 0, 0], ["Fe", "1b", 0.5, 0.5, 0], ["Te", "2g", 0, 0.5, 0.2733]], "relaxed_in": "r²SCAN+rVV10", "before_relaxation": {"source": "a calculated one from the Alexandria database", "space_group": "P-4m2", "cell": {"a": 3.777, "c": 6.275}, "sites": [["Ni", "1a", 0, 0, 0], ["Fe", "1b", 0.5, 0.5, 0], ["Te", "2g", 0, 0.5, 0.2711]]}}, "notes_on_the_results": {"notes": ["Through its 4 Te, Ni shares edges with 4 Fe, and corners with 4 Ni (Ni–Te–Ni 96°). Through its 4 Te, Fe shares edges with 4 Ni, and corners with 4 Fe (Fe–Te–Fe 96°).", "The strongest bonds, judged by their lengths, form layers, and the shortest contact between those is Te–Te at 3.90 Å."]}, "run_times": {"relaxation_and_ground_state": ["The learned potential PET-OMat, first guess at the structure, which DFT may not use (4 atoms): 12 s on 4 vCPUs (AMD EPYC).", "r²SCAN+rVV10 single point, 19 runs: from 6 s (4 atoms, 384 k-points, light settings) to 19 s (8 atoms, 192 k-points, spin-polarised, light settings) on 4 vCPUs (AMD EPYC), summing to 3.7 min.", "r²SCAN+rVV10 single point, 7 runs (spin-polarised, light settings): from 10 s (8 atoms, 192 k-points) to 27 s (16 atoms, 100 k-points) on 16 vCPUs (AMD EPYC), summing to 1.9 min.", "r²SCAN+rVV10 relaxation, 2 runs (4 atoms, 392 k-points, 7 steps): 14 s and 26 s (spin-polarised) on 4 vCPUs (AMD EPYC).", "r²SCAN+rVV10 relaxation, 8 runs (spin-polarised): from 13 s (8 atoms, 200 k-points, 2 steps) to 92 s (8 atoms, 1,176 k-points, 6 steps) on 16 vCPUs (AMD EPYC), summing to 5.2 min.", "r²SCAN+rVV10 single point (4 atoms, 128 k-points, spin-polarised, light settings): 97 s on 4 vCPUs (AMD EPYC).", "r²SCAN+rVV10 single point with band energies (8 atoms, 1,176 k-points, bands at 114 k-points, spin-polarised): 33 s on 16 vCPUs (AMD EPYC).", "r²SCAN+rVV10 single point with density of states (8 atoms, 147 k-points, 1,176-point k-mesh for the density of states, spin-polarised): 21 s on 16 vCPUs (AMD EPYC).", "r²SCAN+rVV10+SOC single point with density of states (8 atoms, 147 k-points, 1,176-point k-mesh for the density of states): 19 s on 16 vCPUs (AMD EPYC).", "Together these used 2.6 vCPU-hours."]}}